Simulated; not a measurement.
{"material": "HfO2 with Y on 12.5% of the cation sites and Ta on 12.5% of the cation sites, stress-free", "wanted": "its permittivity, stiffness and piezoelectric constants", "series": ["Fluorite oxides with 4 Y on cation sites and 4 Ta on cation sites, in a cell of 32 formula units, stress-free: the host changes", "HfO2 with 4 X on cation sites and 4 Ta on cation sites, in a cell of 32 formula units, stress-free: the element X changes", "HfO2 with n Y on cation sites and n Ta on cation sites, in a cell of 32 formula units, stress-free: the number n changes"], "method": "Plane-wave PAW DFT in our DFT code, at 0 K, in a neutral periodic cell of 32 formula units, Hf24Y4Ta4O64, with a smooth cutoff centred at 570 eV (510 in HSE06). Structures were searched with the learned potential PET-MAD, and relaxed on the forces of r²SCAN+rVV10. The cations are in one fixed quasi-random arrangement. The search for the tetragonal phase leans against forms in which Hf and Zr lose their eighth bond, so such a form can lie lower. The cell's edges are relaxed and its angles held, but for the monoclinic one. Values in r²SCAN, PBEsol, LDA and HSE06 are each relaxed again in that functional, on its own lattice. Gaps are between the last filled and the first empty level on four k-points that include Γ, after a search for lower electronic states. Optical permittivities and Born charges are by perturbation theory, on k-points that our DFT code refines. The ions' harmonic response, the stiffness and the Berry phases are by finite differences on the k-point (¼, ¼, ¼), and in HSE06 on those four points.", "definitions": "Permittivities are relative and at fixed strain, stiffnesses are at fixed field, and piezoelectric constants are the proper ones. All are those of one domain, with no part from moving walls, hopping defects or a change of phase. Axes 1, 2 and 3 are x, y and z, which lie along or near each cell's a, b and c. In the polar phase a is the long axis, and c points along the polarisation as counted from the fluorite structure. The tetragonal phase has a cell like the fluorite's, and its fourfold axis is that of its largest shift, which is usually a. d33f is along c, with the plane across it clamped. A mean is a third of the trace. The effective polar frequency is that at which one vibration with all the Born charges' strength would give the ions' part of the permittivity. The shifts are means along axis 3, for a field or a strain along it, and linearity is tested only there. Coordinations are Hoppe's effective ones.", "known_errors": ["Mean errors of r²SCAN+rVV10 against measurements at room temperature, with marks that were set beforehand: monoclinic and polar fluorites' static permittivity, 17% on 4 values (mark 25%); bulk yttria-stabilised zirconia's static permittivity, 21% on 4 values (mark 20%) and 44% on 1 change with doping, which misses; doped tetragonal and cubic films' static permittivity, 41% on 6 values (mark 25%), which misses; yttria-stabilised zirconia's optical permittivity, 9% on 1 value (mark 10%).", "For HfO2 and its alloys alone, the sizes were off by these amounts: static permittivity −31 to +145% (8 values).", "For ZrO2 and its alloys alone, the sizes were off by these amounts: static permittivity −11 to +27% (6 values); optical permittivity +9% (1 value).", "Laboratories differ by up to about half on these permittivities. Stiffnesses, piezoelectric constants, strained films and uncompensated vacancies weren't checked against measurements.", "Against denser k-meshes, in one or two doped cells, the semilocal permittivities, stiffnesses and e33 moved by 0.2% at most, and the shears' e by under 2%, but the one k-point splits tetragonal HfO2's two equal principal values by up to 6%.", "In 16 polar cells VASP, along our DFT code's patterns of shifts, differed on average by 2.9% in the ions' part of ε33, 3.7% in e33 and 0.6% in C33.", "In 3 doped hafnias, the standard deviation between two or three quasi-random arrangements was 0 to 2% in the monoclinic phase's mean static permittivity, 1 to 5% in the polar one's, 18 to 39% in the tetragonal one's and 7 to 43% in e33.", "In 5 doped zirconias, the standard deviation between two or three quasi-random arrangements was 0 to 1% in the monoclinic phase's mean static permittivity, 1 to 10% in the polar one's, 2 to 7% in the tetragonal one's and 3 to 32% in e33."], "doubts": ["Some of these results are doubtful; see the notes after them."], "phases": {"polar orthorhombic (Pca2₁)": {"mean_static_permittivity": {"r²SCAN+rVV10": 22.5, "r²SCAN": 23.4, "PBEsol": 23.8, "LDA": 22.4, "HSE06": 22.6}, "static_permittivity_11_22_33": {"r²SCAN+rVV10": [19.9, 24.6, 23.0], "r²SCAN": [20.4, 25.8, 24.1], "PBEsol": [21.2, 26.5, 23.8], "LDA": [20.1, 24.9, 22.2], "HSE06": [19.6, 24.7, 23.5]}, "mean_optical_permittivity": {"r²SCAN+rVV10": 4.78, "r²SCAN": 4.75, "PBEsol": 5.19, "LDA": 5.22, "HSE06": 4.45}, "e33_C_per_m2": {"r²SCAN+rVV10": -1.56, "r²SCAN": -1.46, "PBEsol": -1.45, "LDA": -1.59, "HSE06": -1.46}, "e31_C_per_m2": {"r²SCAN+rVV10": -1.8, "r²SCAN": -2.2, "PBEsol": -1.72, "LDA": -1.37, "HSE06": -2.26}, "e32_C_per_m2": {"r²SCAN+rVV10": -1.51, "r²SCAN": -1.57, "PBEsol": -1.43, "LDA": -1.36, "HSE06": -1.54}, "e15_C_per_m2": {"r²SCAN+rVV10": -0.26, "r²SCAN": -0.35, "PBEsol": -0.25, "LDA": -0.17, "HSE06": -0.37}, "e24_C_per_m2": {"r²SCAN+rVV10": 0.7, "r²SCAN": 0.68, "PBEsol": 0.74, "LDA": 0.77, "HSE06": 0.58}, "d33_pm_per_V": {"r²SCAN+rVV10": -2.5, "r²SCAN": -2.0, "PBEsol": -2.4, "LDA": -3.0, "HSE06": -2.0}, "d31_pm_per_V": {"r²SCAN+rVV10": -3.4, "r²SCAN": -5.5, "PBEsol": -3.4, "LDA": -1.8, "HSE06": -6.0}, "d32_pm_per_V": {"r²SCAN+rVV10": -1.7, "r²SCAN": -1.6, "PBEsol": -1.7, "LDA": -1.7, "HSE06": -1.4}, "d15_pm_per_V": {"r²SCAN+rVV10": -2.9, "r²SCAN": -4.2, "PBEsol": -3.0, "LDA": -1.7, "HSE06": -4.6}, "d24_pm_per_V": {"r²SCAN+rVV10": 7.6, "r²SCAN": 7.6, "PBEsol": 8.6, "LDA": 8.4, "HSE06": 6.4}, "d33f_pm_per_V": {"r²SCAN+rVV10": -4.11, "r²SCAN": -3.85, "PBEsol": -3.97, "LDA": -4.22, "HSE06": -3.79}, "C11_C22_C33_GPa": {"r²SCAN+rVV10": [371, 397, 380], "r²SCAN": [337, 392, 382], "PBEsol": [358, 381, 365], "LDA": [401, 401, 377], "HSE06": [328, 399, 389]}, "C23_C13_C12_GPa": {"r²SCAN+rVV10": [129, 110, 146], "r²SCAN": [127, 97, 130], "PBEsol": [127, 110, 143], "LDA": [137, 128, 165], "HSE06": [127, 92, 126]}, "C44_C55_C66_GPa": {"r²SCAN+rVV10": [93, 90, 132], "r²SCAN": [90, 82, 125], "PBEsol": [86, 84, 125], "LDA": [91, 94, 136], "HSE06": [93, 80, 124]}, "Hill_bulk_and_shear_moduli_GPa": {"r²SCAN+rVV10": [213, 112], "r²SCAN": [200, 108], "PBEsol": [207, 105], "LDA": [226, 113], "HSE06": [198, 108]}, "gap_eV": {"r²SCAN+rVV10": 4.1, "r²SCAN": 4.12, "PBEsol": 3.61, "LDA": 3.59, "HSE06": 5.29}, "lattice_constants_A": {"r²SCAN+rVV10": [5.246, 5.041, 5.068], "r²SCAN": [5.265, 5.053, 5.085], "PBEsol": [5.242, 5.039, 5.066], "LDA": [5.195, 4.999, 5.021], "HSE06": [5.262, 5.054, 5.085]}, "what_explains_them_in_r²SCAN+rVV10": {"volume_per_cation_site_A3": 33.51, "density_g_per_cm3": 9.891, "by_element": {"Y": {"coordination": 6.7, "bond_A": 2.254, "bader_charge_e": 2.25, "mean_born_charge_e": 3.99, "shift_against_O_pm_per_MV_per_cm": 0.81, "shift_against_O_pm_per_percent_of_strain": -1.59}, "Hf": {"coordination": 6.7, "bond_A": 2.133, "bader_charge_e": 2.73, "mean_born_charge_e": 5.23, "shift_against_O_pm_per_MV_per_cm": 0.75, "shift_against_O_pm_per_percent_of_strain": -1.08}, "Ta": {"coordination": 6.5, "bond_A": 2.04, "bader_charge_e": 3.03, "mean_born_charge_e": 6.2, "shift_against_O_pm_per_MV_per_cm": 0.7, "shift_against_O_pm_per_percent_of_strain": -1.06}, "O": {"coordination": 3.3, "bond_A": 2.126, "bader_charge_e": -1.35, "mean_born_charge_e": -2.6}}, "largest_shear_stress_that_the_held_shape_leaves_GPa": 0.3, "anions'_mean_polar_shift_A": 0.284, "effective_polar_frequency_per_cm": 300, "ions'_part_of_the_permittivity_33": {"linear": 18.3, "between fields of ±1 MV/cm": 18.3}, "with_the_ions_clamped": {"e33_C_per_m2": 0.62, "C33_GPa": 446}, "ions'_part_of_e33_C_per_m2": {"linear": -2.18, "between strains of ±0.5%": -2.18}}}, "tetragonal (P4₂/nmc)": {"mean_static_permittivity": {"r²SCAN+rVV10": 41.4, "r²SCAN": 66.6, "PBEsol": 42.4, "LDA": 34.6, "HSE06": 47.4}, "static_permittivity's_principal_values": {"r²SCAN+rVV10": [24.7, 43.8, 55.8], "r²SCAN": [23.3, 48.5, 128.0], "PBEsol": [25.9, 44.4, 57.0], "LDA": [26.8, 38.0, 38.9], "HSE06": [23.9, 43.4, 75.0]}, "mean_optical_permittivity": {"r²SCAN+rVV10": 4.76, "r²SCAN": 4.73, "PBEsol": 5.18, "LDA": 5.22, "HSE06": 4.45}, "Hill_bulk_and_shear_moduli_GPa": {"r²SCAN+rVV10": [207, 55]}, "gap_eV": {"r²SCAN+rVV10": 4.28, "r²SCAN": 4.28, "PBEsol": 3.75, "LDA": 3.71, "HSE06": 5.43}, "lattice_constants_A": {"r²SCAN+rVV10": [5.096, 5.165, 5.084], "r²SCAN": [5.107, 5.19, 5.094], "PBEsol": [5.093, 5.156, 5.081], "LDA": [5.051, 5.097, 5.04], "HSE06": [5.106, 5.181, 5.093]}, "share_of_Hf_and_Zr_with_eight_bonds_of_those_that_vacancies_allow": {"r²SCAN+rVV10": 0.79, "r²SCAN": 0.79, "PBEsol": 0.79, "LDA": 0.79, "HSE06": 0.79}, "what_explains_them_in_r²SCAN+rVV10": {"volume_per_cation_site_A3": 33.45, "density_g_per_cm3": 9.908, "by_element": {"Y": {"coordination": 7.8, "bond_A": 2.313, "bader_charge_e": 2.27, "mean_born_charge_e": 4.01, "shift_against_O_pm_per_MV_per_cm": 2.28}, "Hf": {"coordination": 6.8, "bond_A": 2.142, "bader_charge_e": 2.74, "mean_born_charge_e": 5.29, "shift_against_O_pm_per_MV_per_cm": 1.6}, "Ta": {"coordination": 5.0, "bond_A": 1.957, "bader_charge_e": 3.0, "mean_born_charge_e": 6.02, "shift_against_O_pm_per_MV_per_cm": 1.51}, "O": {"coordination": 3.2, "bond_A": 2.13, "bader_charge_e": -1.36, "mean_born_charge_e": -2.61}}, "largest_shear_stress_that_the_held_shape_leaves_GPa": 0.5, "anions'_mean_tetragonal_shift_along_a_b_c_A": [0.11, 0.23, 0.08], "effective_polar_frequency_per_cm": 207, "ions'_part_of_the_permittivity_33": {"linear": 46.1, "between fields of ±1 MV/cm": 42.1}}}, "monoclinic (P2₁/c)": {"mean_static_permittivity": {"r²SCAN+rVV10": 18.4, "r²SCAN": 18.8, "PBEsol": 19.3, "LDA": 18.4, "HSE06": 18.1}, "static_permittivity's_principal_values": {"r²SCAN+rVV10": [14.9, 19.2, 21.1], "r²SCAN": [15.3, 19.5, 21.6], "PBEsol": [15.6, 20.0, 22.2], "LDA": [14.8, 19.1, 21.2], "HSE06": [15.0, 18.5, 20.6]}, "mean_optical_permittivity": {"r²SCAN+rVV10": 4.64, "r²SCAN": 4.6, "PBEsol": 5.02, "LDA": 5.05, "HSE06": 4.3}, "Hill_bulk_and_shear_moduli_GPa": {"r²SCAN+rVV10": [170, 97]}, "gap_eV": {"r²SCAN+rVV10": 3.91, "r²SCAN": 3.89, "PBEsol": 3.39, "LDA": 3.39, "HSE06": 5.04}, "lattice_constants_A": {"r²SCAN+rVV10": [5.263, 5.106, 5.21], "r²SCAN": [5.309, 5.132, 5.205], "PBEsol": [5.28, 5.114, 5.199], "LDA": [5.219, 5.065, 5.166], "HSE06": [5.318, 5.144, 5.193]}, "what_explains_them_in_r²SCAN+rVV10": {"angles_deg": [90.0, 90.0, 99.1], "volume_per_cation_site_A3": 34.56, "density_g_per_cm3": 9.59, "by_element": {"Y": {"coordination": 6.7, "bond_A": 2.242, "bader_charge_e": 2.23, "mean_born_charge_e": 3.93, "shift_against_O_pm_per_MV_per_cm": 0.46}, "Hf": {"coordination": 6.7, "bond_A": 2.128, "bader_charge_e": 2.72, "mean_born_charge_e": 5.17, "shift_against_O_pm_per_MV_per_cm": 0.54}, "Ta": {"coordination": 6.5, "bond_A": 2.042, "bader_charge_e": 3.03, "mean_born_charge_e": 6.19, "shift_against_O_pm_per_MV_per_cm": 0.52}, "O": {"coordination": 3.4, "bond_A": 2.125, "bader_charge_e": -1.35, "mean_born_charge_e": -2.57}}, "largest_shear_stress_that_the_held_shape_leaves_GPa": 0.8, "effective_polar_frequency_per_cm": 336, "ions'_part_of_the_permittivity_33": {"linear": 14.4, "between fields of ±1 MV/cm": 14.5}}}}, "changes": {"from": "HfO2, stress-free", "the polar phase's mean static permittivity": {"r²SCAN+rVV10": 1.6, "r²SCAN": 1.8, "PBEsol": 1.5, "LDA": 1.3, "HSE06": 1.8, "methods_agree_on_the_sign": "yes"}, "the polar phase's e33, in C/m²": {"r²SCAN+rVV10": -0.16, "r²SCAN": -0.19, "PBEsol": -0.11, "LDA": -0.12, "HSE06": -0.16, "methods_agree_on_the_sign": "yes"}, "the polar phase's d33 with its plane clamped, in pm/V": {"r²SCAN+rVV10": -0.69, "r²SCAN": -0.75, "PBEsol": -0.55, "LDA": -0.58, "HSE06": -0.68, "methods_agree_on_the_sign": "yes"}, "the tetragonal phase's mean static permittivity": {"r²SCAN+rVV10": -38.2, "r²SCAN": -55.5, "PBEsol": -43.0, "LDA": -21.6, "HSE06": -33.9, "methods_agree_on_the_sign": "yes"}, "the monoclinic phase's mean static permittivity": {"r²SCAN+rVV10": 1.1, "r²SCAN": 1.2, "PBEsol": 1.1, "LDA": 0.9, "HSE06": 1.1, "methods_agree_on_the_sign": "yes"}}, "r²SCAN+rVV10_structure_of_the_polar_phase": {"cell_A": [[10.493, 0.0, 0.0], [0.0, 10.081, 0.0], [0.0, 0.0, 10.137]], "fractional_positions": {"Y": "0.9876 0.9937 0.9972; 0.5124 0.7585 0.7477; 0.4847 0.4951 0.4989; 0.2376 0.2539 0.0024", "Hf": "0.9812 0.9930 0.4988; 0.0129 0.7580 0.7471; 0.0125 0.7590 0.2478; 0.9859 0.4920 0.9997; 0.9837 0.4938 0.4999; 0.0169 0.2583 0.7471; 0.0174 0.2586 0.2521; 0.7643 0.9908 0.7520; 0.7658 0.9904 0.2491; 0.7354 0.7611 0.0019; 0.7319 0.7630 0.5001; 0.7680 0.4916 0.2456; 0.7335 0.2567 0.9995; 0.7351 0.2582 0.4986; 0.4823 0.9860 0.0016; 0.4842 0.9932 0.5026; 0.5177 0.7594 0.2512; 0.4852 0.4920 0.0003; 0.5147 0.2582 0.7498; 0.2642 0.9897 0.7500; 0.2645 0.9893 0.2501; 0.2346 0.7565 0.0007; 0.2324 0.7627 0.5027; 0.2331 0.2594 0.5016", "Ta": "0.7684 0.4905 0.7509; 0.5189 0.2568 0.2492; 0.2670 0.4886 0.7539; 0.2661 0.4921 0.2500", "O": "0.8650 0.8459 0.8688; 0.8811 0.8573 0.6237; 0.8671 0.8570 0.3747; 0.8749 0.8482 0.1291; 0.9331 0.5828 0.8115; 0.8132 0.5899 0.5788; 0.9328 0.5910 0.3214; 0.8174 0.5879 0.0673; 0.8612 0.3599 0.8719; 0.8845 0.3590 0.6249; 0.8648 0.3589 0.3756; 0.8852 0.3566 0.1236; 0.9244 0.0960 0.8083; 0.8138 0.0913 0.5649; 0.9301 0.0916 0.3205; 0.8049 0.0909 0.0731; 0.6245 0.8970 0.8802; 0.6334 0.9084 0.6212; 0.6168 0.8984 0.3737; 0.6290 0.8942 0.1273; 0.6905 0.6436 0.8206; 0.5678 0.6773 0.5537; 0.6833 0.6577 0.3171; 0.5671 0.6595 0.0663; 0.6177 0.3972 0.8729; 0.6445 0.3951 0.6304; 0.6136 0.3842 0.3650; 0.6352 0.3912 0.1237; 0.6777 0.1598 0.8230; 0.5631 0.1682 0.5671; 0.6794 0.1615 0.3147; 0.5587 0.1647 0.0777; 0.3624 0.8610 0.8803; 0.3740 0.8628 0.6204; 0.3674 0.8589 0.3742; 0.3848 0.8440 0.1253; 0.4217 0.5825 0.8260; 0.3081 0.5964 0.5887; 0.4238 0.5906 0.3042; 0.3103 0.5814 0.0727; 0.3687 0.3599 0.8698; 0.3742 0.3536 0.6299; 0.3592 0.3551 0.3660; 0.3938 0.3600 0.1335; 0.4298 0.0933 0.8241; 0.3167 0.0929 0.5684; 0.4370 0.1017 0.3195; 0.3199 0.0745 0.0779; 0.1218 0.8809 0.8684; 0.1286 0.8976 0.6229; 0.1142 0.8891 0.3751; 0.1394 0.8849 0.1301; 0.1816 0.6466 0.8174; 0.0625 0.6646 0.5641; 0.1852 0.6501 0.3174; 0.0618 0.6632 0.0642; 0.1178 0.3987 0.8706; 0.1353 0.4011 0.6273; 0.1202 0.3988 0.3773; 0.1336 0.4109 0.1345; 0.1734 0.1526 0.8122; 0.0629 0.1672 0.5638; 0.1832 0.1571 0.3232; 0.0625 0.1700 0.0827"}}, "notes_on_the_results": {"doubts": ["In every method the tetragonal cell has distorted with the cell's own period, and only 79% of the Hf and Zr that could have eight bonds keep them. That can halve its permittivity.", "The methods disagree widely on the tetragonal phase's mean static permittivity: from 34.6 to 66.6."]}, "run_times": ["one phase's search with PET-MAD, and its r²SCAN+rVV10 relaxations in our DFT code, 3 runs (96 atoms): 257 to 397 s each on 4 vCPUs (AMD EPYC).", "one phase's search with PET-MAD, and its r²SCAN+rVV10 relaxations in our DFT code, 3 runs (96 atoms): 200 to 342 s each on 8 vCPUs (AMD EPYC).", "r²SCAN+rVV10 relaxations and responses to fields and strains, for 3 phases, in our DFT code (96 atoms): 3,073 s on 16 vCPUs (AMD EPYC).", "the phases relaxed again in r²SCAN, in our DFT code, with steps from PET-MAD (96 atoms): 122 s on 8 vCPUs (AMD EPYC).", "r²SCAN relaxations and responses to fields and strains, for 3 phases, in our DFT code (96 atoms): 1,654 s on 16 vCPUs (AMD EPYC).", "the phases relaxed again in PBEsol, in our DFT code, with steps from PET-MAD (96 atoms): 125 s on 8 vCPUs (AMD EPYC).", "PBEsol relaxations and responses to fields and strains, for 3 phases, in our DFT code (96 atoms): 1,215 s on 16 vCPUs (AMD EPYC).", "the phases relaxed again in LDA, in our DFT code, with steps from PET-MAD (96 atoms): 137 s on 8 vCPUs (AMD EPYC).", "LDA relaxations and responses to fields and strains, for 3 phases, in our DFT code (96 atoms): 982 s on 16 vCPUs (AMD EPYC).", "HSE06 relaxations and responses to fields and strains, for 3 phases, in our DFT code (96 atoms): 522 s on one H200."]}